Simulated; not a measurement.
{"material": "A free film of β (C2/m) Ga2O3 with (010) faces, 10 layers of cations thick, at its crystal's own lattice, with 3 × (O replaced by NH) on each face of the cell", "series": ["A free film of β (C2/m) Ga2O3 with (010) faces, 10 layers of cations thick, at its crystal's own lattice, with both faces ended alike. What changes is the ending."], "method": "Plane-wave PAW DFT in VASP 6.6.1, with static nuclei and a 600 eV cutoff, on a neutral periodic film of Ga40O54N6H6 with 14 Å of vacuum and a dipole correction. It was cut from the crystal's r²SCAN+rVV10 structure (indexed on a cell of 12.246, 3.042 and 5.813 Å at 90.0°, 103.8° and 90.0°), with a face of 5.813 × 12.242 Å at 76.3°. Energies are on a 3×1 k-mesh that is shifted off Γ. There is no vibrational energy, substrate or electrode. The learned potential PET-MAD, with an electrostatic term of ours, relaxed 1893 arrangements of a face on 4 cuts of the crystal, with the inside held, and then 96 whole films. With its steps, r²SCAN+rVV10 relaxed 10 structures, and this is the lowest that keeps the phase. The others ended +0.08, +0.14, +0.25, +0.39, +0.45, +0.52, +0.95, +0.96 and +1.00 eV from it. No larger cell was searched, and no other phase unless the film fell into it. Every atom was free, with no symmetry. The other functionals' values are single points on that structure and on its crystal's. By our own marks, a film keeps its phase if at most a twentieth of its middle layers' bonds break, as few are new, and as vectors they lie within 0.35 Å of the crystal's on average. A bond that moves by over 1.2 Å counts as broken.", "known_errors": ["We have no measured energy for this sort of ending.", "The crystals' ionisation energies in HSE06, one-shot or self-consistent, against 9 from photoemission on oxides and GaN: 7% off on average (our mark is 10%), and 3 are too large in size; the changes between them are 71% off (mark 50%), and 24 of 27 go the right way. This missed our marks.", "A search with twice the effort, from another seed, found a lower form, by over 0.02 J/m², in 3 of 34 films with an ending or moved ions that keep their phase. The largest gain was 0.09 J/m², or 8% of their mean surface energy.", "The records give the forms so found, but a film with no such start may have missed as much.", "With hydrogen on the faces, the levels depend on which of several nearly tied arrangements is lowest. In 33 of our first 94 watered films with several forms, those within 0.1 eV of each other differed by over 0.5 eV in the vacuum's step, and by up to 1.9 eV, or 30% of an ionisation energy.", "In PBEsol, Quantum ESPRESSO's energies for each area differ from VASP's by 1.1% on average, in 82 of our bare films.", "On average over the 11 of our bare Ga2O3 films that had both, one-shot HSE06 differs from self-consistent HSE06 by 0.3% in the energy for each area, +0.09 eV (+1.2%) in the ionisation energy and +0.02 eV (+0.5%) in the gap."], "doubts": ["Some of these results are doubtful; see the notes after them."], "thickness_at_the_crystal's_density_nm": 1.52, "r²SCAN+rVV10_phase": "Of the 120 bonds that its middle has as cut, it has broken 2, and it has made 0 new. As vectors they lie 0.12 Å from the crystal's. The coordination there is 4.9. So it keeps its phase.", "energies": {"about": "The film's energy over that of its crystal and the gases, for the area of its two faces, so it's their mean. The cell takes up 6 NH3 and gives off 6 H2O, as free molecules at 0 K.", "surface_energy_J_per_m2": {"r²SCAN+rVV10": 2.051, "r²SCAN": 1.827, "PBEsol": 1.584, "LDA": 1.802, "spread_as_percent_of_the_main_value": 23}, "the_compound's_usual_phase": "β (C2/m)", "the_film's_energy_over_that_phase's_crystal_and_the_gases_meV_per_cation": {"r²SCAN+rVV10": 442.6, "r²SCAN": 394.1, "PBEsol": 341.8, "LDA": 388.9}, "coverage": "4.34 × (O replaced by NH) per nm²", "energy_of_the_change_from_the_bare_film_eV": {"for": "each (O replaced by NH)", "r²SCAN+rVV10": 0.389, "r²SCAN": 0.43, "PBEsol": 0.32, "LDA": 0.265, "methods_agree_on_the_sign": "yes"}}, "r²SCAN+rVV10_stress": {"about": "The film's stress beyond its crystal's, as the mean of its two faces. It's positive where a face would shrink, and x is along the cell's first axis.", "surface_stress_N_per_m": {"xx": 1.03, "yy": 0.3, "xy": 0.12}}, "levels_eV": {"the_top's_vacuum_over_the_bottom's": {"r²SCAN+rVV10": 0.0, "r²SCAN": 0.0, "PBEsol": 0.0, "LDA": 0.0}}, "r²SCAN+rVV10_structure": {"about": "Coordinations are Hoppe's effective ones, with their weighted bond lengths. An anion's charge is Bader's, with its hydrogens'. A face's anions are those down to 1.2 Å under its outer layer of cations.", "space_group_within_0.05_A": "P-1", "its_cut_leaves_two_like_faces": true, "the_crystal": {"coordination": 4.9, "bond_A": 1.931, "bader_charge_e": 1.95, "anions": ["4 O on 3 cations at 1.89 Å, -1.30 e", "2 O on 4 cations at 2.01 Å, -1.30 e"]}, "layers_of_cations_from_the_top": {"coordination": [4.1, 4.2, 4.7, 4.9, 4.9, 4.9, 4.9, 4.7, 4.2, 4.1], "bond_A": [1.924, 1.888, 1.929, 1.923, 1.931, 1.931, 1.923, 1.929, 1.888, 1.924], "bader_charge_e": [1.81, 1.89, 1.94, 1.96, 1.95, 1.95, 1.96, 1.94, 1.89, 1.81]}, "each_face's_anions_and_any_foreign_ones_inside": {"top": ["1 NH on 2 cations at 1.86 Å, -1.02 e", "2 NH on 3 cations at 2.01 Å, -1.04 e", "1 O on 2 cations at 1.83 Å, -1.28 e", "5 O on 3 cations at 1.92 Å, -1.30 e"], "bottom": ["1 NH on 2 cations at 1.86 Å, -1.02 e", "2 NH on 3 cations at 2.01 Å, -1.04 e", "1 O on 2 cations at 1.83 Å, -1.28 e", "5 O on 3 cations at 1.92 Å, -1.30 e"]}, "cell_A": [[5.813, 0.0, 0.0], [2.898, 11.894, 0.0], [0.0, 0.0, 30.6]], "fractional_positions": {"H": "0.3681 0.1470 0.7708; 0.0143 0.4877 0.7704; 0.3909 0.7359 0.7076; 0.6096 0.2641 0.2923; 0.9861 0.5124 0.2295; 0.6323 0.8530 0.2292", "O": "0.6364 0.8224 0.7662; 0.0135 0.7135 0.7108; 0.5216 0.4083 0.7085; 0.2502 0.9184 0.7014; 0.7293 0.9808 0.7009; 0.1019 0.3269 0.6960; 0.4246 0.1789 0.6553; 0.9874 0.1411 0.6551; 0.2299 0.5135 0.6510; 0.7785 0.5046 0.6480; 0.6383 0.8165 0.6443; 0.0934 0.8267 0.6367; 0.5600 0.3398 0.6045; 0.7523 0.0031 0.6022; 0.1175 0.3238 0.6017; 0.2833 0.9991 0.5973; 0.4386 0.6639 0.5949; 0.8864 0.6707 0.5948; 0.9493 0.1637 0.5524; 0.3966 0.1744 0.5520; 0.2408 0.5026 0.5502; 0.7611 0.4945 0.5496; 0.6097 0.8270 0.5472; 0.0574 0.8359 0.5460; 0.5575 0.3350 0.5025; 0.1120 0.3267 0.5020; 0.7396 0.0028 0.5020; 0.2609 0.9972 0.4980; 0.8885 0.6734 0.4979; 0.4430 0.6650 0.4974; 0.9431 0.1641 0.4539; 0.3908 0.1730 0.4528; 0.2395 0.5055 0.4504; 0.7597 0.4974 0.4497; 0.6040 0.8257 0.4479; 0.0513 0.8363 0.4475; 0.1142 0.3293 0.4052; 0.5619 0.3361 0.4050; 0.7173 0.0009 0.4026; 0.8830 0.6762 0.3983; 0.2482 0.9970 0.3978; 0.4404 0.6602 0.3954; 0.9070 0.1734 0.3633; 0.3622 0.1835 0.3557; 0.2220 0.4954 0.3519; 0.7705 0.4865 0.3489; 0.0131 0.8589 0.3448; 0.5759 0.8211 0.3447; 0.8984 0.6731 0.3039; 0.2712 0.0193 0.2991; 0.7505 0.0816 0.2986; 0.4787 0.5918 0.2914; 0.9871 0.2866 0.2891; 0.3642 0.1776 0.2338", "N": "0.2953 0.0965 0.7516; 0.9677 0.5311 0.7422; 0.4996 0.6579 0.7036; 0.5009 0.3422 0.2963; 0.0328 0.4689 0.2577; 0.7052 0.9035 0.2484", "Ga": "0.7554 0.6844 0.7410; 0.4787 0.9518 0.7403; 0.2619 0.5638 0.7080; 0.8225 0.4372 0.7034; 0.1864 0.1716 0.7003; 0.9769 0.8569 0.6934; 0.3586 0.3538 0.6566; 0.7233 0.0816 0.6547; 0.6395 0.6592 0.6432; 0.3344 0.9001 0.6429; 0.1640 0.1600 0.6010; 0.8063 0.4107 0.6005; 0.1971 0.5918 0.5998; 0.8471 0.8381 0.5954; 0.3510 0.3418 0.5533; 0.7093 0.0891 0.5523; 0.2962 0.9100 0.5473; 0.6580 0.6567 0.5463; 0.1583 0.1597 0.5022; 0.2030 0.5908 0.5003; 0.7976 0.4093 0.4996; 0.8423 0.8403 0.4977; 0.3426 0.3433 0.4536; 0.7044 0.0900 0.4527; 0.2913 0.9109 0.4477; 0.6496 0.6582 0.4466; 0.1534 0.1620 0.4046; 0.8034 0.4082 0.4001; 0.1942 0.5893 0.3995; 0.8366 0.8400 0.3989; 0.6661 0.0999 0.3571; 0.3610 0.3409 0.3567; 0.2772 0.9184 0.3453; 0.6418 0.6462 0.3434; 0.0238 0.1432 0.3066; 0.8141 0.8284 0.2996; 0.1779 0.5629 0.2965; 0.7386 0.4363 0.2919; 0.5220 0.0482 0.2598; 0.2451 0.3157 0.2589"}}, "notes_on_the_results": {"doubts": ["It was cut through a plane of cations, which left at least one face grooved or stepped, with its outer plane only partly filled. Its layers here are equal groups of cations in order of their heights as cut, and one may span two planes. Its faces have since rearranged, and a cation has moved by 2.4 Å.", "The bare film that its change counts from lies on another cut of the crystal, so that change includes rearranging the film from one cut to the other."]}, "run_times": ["a crystal's r²SCAN+rVV10 relaxation in VASP, with steps from PET-MAD (10 atoms): 616 s on 16 vCPUs (AMD EPYC).", "a search of the faces with the learned potential PET-MAD, 11 runs (100 to 106 atoms): 266 to 1,573 s each on 16 vCPUs (AMD EPYC, Intel Xeon).", "a film's r²SCAN+rVV10 relaxation in VASP, with steps from PET-MAD, 19 runs (100 to 106 atoms): 1,239 to 3,186 s each on 32 vCPUs (AMD EPYC, Intel Xeon).", "relaxations with the learned potential PET-MAD, 5 runs (100 to 106 atoms): 37 to 71 s each on 8 vCPUs (AMD EPYC, Intel Xeon).", "a film's single points in VASP, in r²SCAN+rVV10, r²SCAN, PBEsol and the LDA, with Bader's charges by critic2, 2 runs (100 to 106 atoms): 3,231 to 3,242 s each on 32 vCPUs (AMD EPYC).", "a crystal's single points in VASP, in r²SCAN+rVV10, r²SCAN, PBEsol and the LDA, with Bader's charges by critic2 (10 atoms): 716 s on 8 vCPUs (AMD EPYC).", "a crystal's single points in VASP, in r²SCAN+rVV10, r²SCAN, PBEsol and the LDA, with Bader's charges by critic2 (10 atoms): 281 s on 16 vCPUs (Intel Xeon).", "a molecule's r²SCAN+rVV10 relaxation in VASP, and its single points in the other functionals, 2 runs (3 to 4 atoms): 344 to 457 s each on 16 vCPUs (AMD EPYC, Intel Xeon).", "a crystal's one-shot HSE06 single point in VASP, after one in r²SCAN+rVV10, 2 runs (10 atoms): 464 to 1,780 s each on 16 vCPUs (AMD EPYC)."]}